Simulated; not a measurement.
{"property": "core-level binding energies and their shifts (XPS)", "surface": "bare Mo(110)", "species": "HfI4 (hafnium tetraiodide), adsorbed whole. Its Hf is bonded to 4 Mo of the surface; 3 of its I are each bonded to 3 Mo of the surface; 1 of its I is bonded to 1 Mo of the surface.", "structure_from": "r²SCAN+rVV10 in our DFT code relaxed it, after a search with a learned potential. It's the lowest structure found in which the adsorbate stays whole, and its reactions, which may lead lower, weren't searched for. In that functional it lies at -5.70 eV from the clean slab and the free adsorbate.", "series": ["Core levels after adsorption of compounds of Hf on bare Mo(110), changing the ligands", "Core levels after adsorption of the compounds MI4 on bare Mo(110), changing the central atom M", "Core levels after adsorption of HfI4 on the close-packed faces of bare metals, changing the metal", "Core levels after adsorption of HfI4 on the metals, nitrides and oxides that meet in selective deposition, changing the surface"], "slab": "The slab was cut from the bulk crystal, with 4 atomic layers. The lowest 2 are held at the bulk's places. Here its cell has 64 Mo, Hf and 4 I in all, on 1.12 nm², which makes 0.89 of the added species per nm².", "definition": "A binding energy is the energy that takes one electron out of that atom's core shell, with the other electrons relaxed and the nuclei held, as in the main line of an X-ray photoelectron spectrum (XPS). It counts from the Fermi level. For a shift from a gas, the clean face's work function is added. A shift is this line less the other, so that a positive one is a higher binding energy. Its initial-state part is the change in the depth of the shell's Kohn–Sham level without a hole, and its final-state part is the rest, which is negative where the hole is better screened. Satellites, multiplets and vibrations are left out.", "method": "Plane-wave PAW DFT in VASP 6.6.1, in r²SCAN, RPBE and PBEsol, all on that one structure, with a cutoff of 450 eV, real-space projectors, Gaussian smearing of 0.15 eV, a Γ-centred 3×3 mesh, and the Coulomb kernel cut off across the vacuum. The PAW files are Mo_sv, Hf_sv_GW and I. Each energy is the difference of two self-consistent total energies, with and without the hole (ΔSCF). The hole is spherical and has no spin, and the rest of the core is frozen. The runs have no spin. The electron goes to the Fermi level. Our own classical correction, for a charge and its mirror image with the calculated dipole, takes out the repulsion of the hole's periodic images. Charges are Bader's, from critic2, and count the hole's own. They're only a rough guide to a shift, since a hole makes its atom's basin swell, and the border between two atoms of one element moves easily. So a species' gain of Bader electrons overstates what the hole draws from the slab, most of all where its atom is bonded to the surface. A bond here is a distance within about 0.4 Å of the sum of two covalent radii.", "scale": "The calculation gives only differences, so each functional is made to match one measured line of each element, which no shift depends on: Hf 4f7/2 at 14.2 eV from the Fermi level in hafnium (as given by the X-Ray Data Booklet); I 3d5/2 at 627.56 eV in HI gas (as given by Beach, 1985); Mo 3d5/2 at 227.9 eV from the Fermi level in molybdenum (as given by the X-Ray Data Booklet).", "known_errors": "Our lab check was on faces of metals, clean and with atoms or small molecules. r²SCAN missed 19 measured shifts of the substrate's own top atoms by 0.07 eV on average, or 20% of their mean size (RPBE by 0.06 eV and PBEsol by 0.06 eV), and by 0.1 at most, and had the right sign in 15 of the 15 of 0.2 eV or more. It missed 34 binding energies by 0.20 eV on average, or 0.05% (RPBE by 0.26 eV and PBEsol by 0.27 eV), and by 0.7 at most. In a change of those from one species or surface to another it missed by 0.29 eV, or 23% of the changes' mean size. That met our own marks. It had no case like this one, with such a species on this sort of substrate, so these values' errors may be larger. A transition metal's own line in a compound is less sure: r²SCAN missed 6 measured shifts of Ti, Cr, Fe and Co between gases by 0.45 eV on average, or 18% (HSE06 by 0.30 eV). The scale of Hf is set in a metallic crystal, and carries over to other materials less well. On such scales r²SCAN's binding energies of gases were off from measurements by -0.1 to +0.1 eV for Sn, -1.2 to -0.3 eV for Ti, -1.1 to -0.3 eV for Cr, +0.3 to +0.4 eV for Fe and +0.2 to +0.9 eV for Co (at most 0.3%), and no other element was tested. A distance between such a line and another element's has that error too, and shifts between like compounds should be surer. On the molecules by which we chose the PAW files, r²SCAN's shifts differed on average from those of all-electron PySCF, whose whole core relaxes, by 0.04 eV for Hf (2%; 3 molecules; 0.25 eV in the final-state part alone), 0.05 eV for I (1%; 3 molecules; 0.32 eV in the final-state part alone) and 0.17 eV for Mo (3%; 4 molecules; 0.04 eV in the final-state part alone). In tests on Al, Cu or Ru, a line moved by 0.02 eV on average and 0.07 at most with the holes twice as far apart, at the same coverage (6 holes, in PBEsol); by 0.01 eV on average and 0.02 at most with a finer k-mesh (6 holes, in PBEsol); by 0.04 eV on average and 0.14 at most with a cutoff of 600 eV and exact projectors (6 holes, in r²SCAN). At the top of a tall species the holes' distance moved one by 0.11 eV. No thicker slab of a metal was tested. No shift of a surface species from a free molecule was checked against measurements, and such a one also has the error of the face's vacuum level. The lines are for this coverage, and include the field of the species in the other cells. In three PBEsol tests outside metals, a quarter of the coverage moved a line by 0.14 to 0.37 eV, or 14 to 27% of the species' change to the vacuum level. A line also depends on its structure: bonds 0.02 Å shorter moved one molecule's Hf 4f by 0.22 eV.", "doubts_on_the_structure": ["It counts as whole, but has 1 Hf–I bond stretched by over 18%, and so has gone part of the way to a reaction."], "substrate": {"about": "Its own lines are of a hole in a supercell of 64 atoms of the bulk crystal, at the slab's calculated lattice. The scales' crystals have lattices of their own, so even a pure metal's line can differ a little from the one that sets its scale.", "binding_energy_eV": {"Mo 3d5/2": {"r²SCAN": 227.9, "RPBE": 227.9, "PBEsol": 227.9}}, "clean_face's_work_function_eV": {"r²SCAN": 4.63, "RPBE": 4.45, "PBEsol": 4.74}, "work_function_with_the_species_in_r²SCAN_eV": 3.79}, "lines": [{"line": "Hf 4f7/2", "atom": "Hf1", "which_is": "Hf in HfI4, bonded to 4 I, and to 4 Mo of the surface", "atoms_like_it_with_itself": 1, "bond_lengths_ang": {"I": [2.86, 3.07, 3.07, 3.16], "surface Mo": [2.73, 2.73, 2.93, 3.15]}, "height_over_the_clean_face's_outermost_heavy_atom_ang": 2.2, "binding_energy_eV": {"r²SCAN": 15.1, "RPBE": 15.04, "PBEsol": 15.01}, "shifts": [{"from": "free HfI4's Hf bonded to 4 I", "eV": {"r²SCAN": -3.56, "RPBE": -3.43, "PBEsol": -3.21}, "initial-state_part_in_r²SCAN_eV": -0.98, "final-state_part_in_r²SCAN_eV": -2.58}], "in_r²SCAN": {"bader_charge_without_and_with_the_hole_e": [1.27, 0.75], "species'_gain_of_bader_electrons_with_the_hole": 1.36, "correction_for_the_hole's_images_already_included_eV": 0.0}}, {"line": "I 3d5/2", "atom": "I2", "which_is": "I in HfI4, bonded to Hf, and to 3 Mo of the surface", "atoms_like_it_with_itself": 3, "bond_lengths_ang": {"Hf": [3.07], "surface Mo": [2.88, 2.92, 3.0]}, "height_over_the_clean_face's_outermost_heavy_atom_ang": 2.4, "binding_energy_eV": {"r²SCAN": 620.55, "RPBE": 620.56, "PBEsol": 620.54}, "shifts": [{"from": "free HfI4's I bonded to Hf", "eV": {"r²SCAN": -1.11, "RPBE": -1.22, "PBEsol": -1.04}, "initial-state_part_in_r²SCAN_eV": 1.39, "final-state_part_in_r²SCAN_eV": -2.5}], "in_r²SCAN": {"bader_charge_without_and_with_the_hole_e": [-0.52, -0.14], "species'_gain_of_bader_electrons_with_the_hole": 0.73, "range_of_the_like_atoms'_initial-state_shifts_from_this_one_eV": [-0.19, 0.0], "correction_for_the_hole's_images_already_included_eV": 0.0}}, {"line": "I 3d5/2", "atom": "I3", "which_is": "I in HfI4, bonded to Hf, and to Mo of the surface", "atoms_like_it_with_itself": 1, "bond_lengths_ang": {"Hf": [2.86], "surface Mo": [2.87]}, "height_over_the_clean_face's_outermost_heavy_atom_ang": 3.0, "binding_energy_eV": {"r²SCAN": 620.0, "RPBE": 620.02, "PBEsol": 620.0}, "shifts": [{"from": "free HfI4's I bonded to Hf", "eV": {"r²SCAN": -1.67, "RPBE": -1.76, "PBEsol": -1.58}, "initial-state_part_in_r²SCAN_eV": 0.58, "final-state_part_in_r²SCAN_eV": -2.25}], "in_r²SCAN": {"bader_charge_without_and_with_the_hole_e": [-0.56, -0.08], "species'_gain_of_bader_electrons_with_the_hole": 0.73, "correction_for_the_hole's_images_already_included_eV": -0.01}}, {"line": "Mo 3d5/2", "atom": "Mo4", "which_is": "surface Mo bonded to 10 Mo, and to Hf and I of the species", "atoms_like_it_with_itself": 4, "bond_lengths_ang": {"Mo": "2.67 to 3.20", "species Hf": [2.73], "species I": [2.88]}, "height_over_the_clean_face's_outermost_heavy_atom_ang": 0.0, "binding_energy_eV": {"r²SCAN": 227.65, "RPBE": 227.65, "PBEsol": 227.65}, "shifts": [{"from": "the substrate's own line", "eV": {"r²SCAN": -0.25, "RPBE": -0.25, "PBEsol": -0.25}, "initial-state_part_in_r²SCAN_eV": -0.21, "final-state_part_in_r²SCAN_eV": -0.04}], "in_r²SCAN": {"bader_charge_without_and_with_the_hole_e": [-0.05, -0.51], "range_of_the_like_atoms'_initial-state_shifts_from_this_one_eV": [0.0, 0.27], "correction_for_the_hole's_images_already_included_eV": 0.0}}, {"line": "Mo 3d5/2", "atom": "Mo5", "which_is": "surface Mo bonded to 10 Mo, and to I of the species", "atoms_like_it_with_itself": 6, "bond_lengths_ang": {"Mo": "2.65 to 3.17", "species I": [2.92]}, "height_over_the_clean_face's_outermost_heavy_atom_ang": 0.0, "binding_energy_eV": {"r²SCAN": 227.69, "RPBE": 227.68, "PBEsol": 227.69}, "shifts": [{"from": "the substrate's own line", "eV": {"r²SCAN": -0.21, "RPBE": -0.21, "PBEsol": -0.21}, "initial-state_part_in_r²SCAN_eV": -0.09, "final-state_part_in_r²SCAN_eV": -0.12}], "in_r²SCAN": {"bader_charge_without_and_with_the_hole_e": [0.06, -0.38], "correction_for_the_hole's_images_already_included_eV": 0.0}}], "agreement_of_the_functionals": {"shifts_whose_sign_they_agree_on": 5, "shifts_whose_sign_they_disagree_on": 0, "their_mean_span": "0.15 eV, or 11% of the shifts' mean size"}, "clean_face's_top_atoms'_binding_energies_in_r²SCAN_eV": ["Mo bonded to 10 Mo, 0.0 Å deep: 227.71", "Mo bonded to 14 Mo, 2.1 Å deep: 228.03"], "structure": {"about": "In Å, with z along the outward normal. The atoms with lines are numbered, and the rest of the species and the slab's nearest atoms follow.", "cell_ang": [[10.891, 0.0, 0.0], [-3.63, 10.268, 0.0], [0.0, 0.0, 20.0]], "atoms": ["Hf1 0.00 0.00 0.00", "I2 2.04 2.28 0.23", "I3 -2.24 1.58 0.82", "Mo4 -1.15 -1.15 -2.19", "Mo5 3.47 1.42 -2.17", "I -1.47 -2.69 0.23", "I 2.57 -1.82 0.30", "Mo 4.33 2.72 -4.31", "Mo -2.05 -2.44 -4.35", "Mo 2.52 0.16 -4.33", "Mo -1.97 1.39 -2.03", "Mo 6.15 1.44 -2.18", "Mo -0.23 0.16 -4.38", "Mo 1.55 -1.10 -2.22", "Mo 4.32 -1.16 -2.13", "Mo 0.69 1.47 -2.19", "Mo -3.91 -1.10 -2.19", "Mo 2.48 4.01 -2.19", "Mo -0.18 -3.75 -2.17", "Mo -2.95 -3.68 -2.19", "Mo 5.23 0.16 -4.32", "Mo 2.53 -3.69 -2.13", "Mo -2.94 0.15 -4.32", "Mo 0.69 -2.43 -4.33", "Mo 5.25 3.99 -2.21", "Mo 1.62 2.74 -4.35"]}, "run_times": ["the ground state of a slab in VASP, in PBEsol and then RPBE and then r²SCAN (69 atoms): 2,737 s on 16 vCPUs (AMD EPYC).", "a core hole of a slab in VASP, in PBEsol and then RPBE and then r²SCAN, 5 runs (69 atoms): 2,207 to 3,286 s each on 16 vCPUs (AMD EPYC, Intel Xeon)."]}